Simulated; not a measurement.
{"subject": "a clean grain boundary", "material": "Rh (fcc)", "boundary": "Σ99 (557)[1-10] symmetric tilt boundary", "method": "Plane-wave PAW DFT in our DFT code, at 0 K, without vibrations or spin–orbit coupling. The cell is a periodic bicrystal of 60 atoms, with two equivalent boundaries about 12 Å apart. r²SCAN relaxed its atoms (to 0.01 eV/Å, from a shaken start in place of the program's test for saddles) and its third vector, with the other two held at r²SCAN's bulk lattice. The boundary's energy is the bicrystal's excess over the perfect crystal, on the same k-points in the plane. The work of separation is the energy to part one boundary into two faces in the same repeat, so it has no plastic work and no larger reconstruction. The faces are as the cut leaves them, and may keep part of the boundary. r²SCAN relaxed the faces on a coarser mesh, and their energy is on the bicrystal's. The values in PBEsol and RPBE are single points on r²SCAN's structures, scaled evenly to each method's own bulk volume. The bicrystal's mesh has 102 k-points, a Gaussian smearing of 0.15 eV is extrapolated to none, and the smooth cutoff's middle is 450 eV in r²SCAN, 450 eV in PBEsol and 450 eV in RPBE. The search for lower electronic states was on for these energies.", "search": "Potentials only proposed the structures. 6,831 trials, many with annealing, varied the grains' slide and the boundary's number of atoms, in repeats of up to 2 coincidence cells. Most ran on the learned potential NEP89, and the learned potential PET-MAD ranked the best. The first two searches, which were independent, ended on the same energy. r²SCAN relaxed 5 candidates, and this is the lowest that ended soundly, or the simplest within 0.003 J/m² plus 0.7% of it. The cut is the weakest that the potential found among 50 flat and wavy ones, with the two weakest compared in r²SCAN.", "lab_check": "This sort missed its lab check, of clean boundaries in metals. The median of three of our higher-energy boundaries stood for a polycrystal. The energies were measured hot, and ours are at 0 K. Works of separation are unchecked.", "our_tests": "These are of samples from all our crystals. Of 62 boundaries searched again, about three times as long and from other seeds, 4 fell by 3 to 5% in energy and no other by over 1%. In 30, grains 1.7 times as thick changed the energy by 1.3% on average (at most 6.5%), and the excess volume by 0.03 Å (10% of its mean). Relaxing 13 again, with no symmetry and the program's own tolerances and test for saddles, left 12 within 0.5%, while one grain of the other transformed. On six, VASP's r²SCAN was within 3% of our DFT code's in the work of separation, and in the energy within 4%, or 0.003 J/m² for a twin of 0.02.", "geometry": {"relation": "The upper grain is the lower one turned by 180° about the boundary's normal.", "disorientation_deg": 62.6, "lower_grain's_directions": {"x": "[1-10]", "y": "[7 7 -10]"}, "r²SCAN_lattice_constants_A": [3.801, 3.801, 3.801], "in_series": ["symmetric tilt about [1-10], at 90.6° (the tilt angle, which is 0° on (001))"]}, "boundary_energy_J_m2": {"r²SCAN": 1.218, "PBEsol": 1.324, "RPBE": 1.086}, "work_of_separation_J_m2": {"r²SCAN": 3.72, "PBEsol": 4.02, "RPBE": 2.9}, "agreement": "The methods agree on the sign of the boundary's energy, and span 20% of r²SCAN's value. The methods agree on the sign of the work of separation, and span 30% of r²SCAN's value.", "r²SCAN_form": {"about": "A bond joins atoms within 3.24 Å. An atom is disturbed if its nearest shells, of twelve or more atoms, lie, as a root mean square, over a tenth of the shortest bond from their places in either grain. A hole's radius is the distance from its middle to the nearest nucleus. Counts are for one boundary.", "excess_volume_A3_per_A2": 0.19, "repeat_in_coincidence_cells": 1, "repeat's_area_A2": 35.9, "the_boundary's_plane_is": "no mirror or glide plane", "disturbed_atoms_per_nm2": 33.4, "net_bonds_missing_per_nm2": 11.1, "bonds_cut_in_separation_per_nm2": 41.7, "shortest_distances_A": {"bicrystal": {"Rh–Rh": 2.53}, "bulk": {"Rh–Rh": 2.69}}, "roomiest_hole's_radius_A": {"bicrystal": 2.09, "bulk": 1.9}}, "r²SCAN_sites": {"about": "The 12 most disturbed of the boundary's unlike sites, and then the bulk's.", "columns": ["element", "height_over_the_boundary_A", "in_each_repeat", "bonds", "shortest_bond_A", "mean_bond_A", "voronoi_volume_A3", "bader_charge_e"], "rows": [["Rh", 0.58, 1, 10, 2.53, 2.59, 13.4, 0.01], ["Rh", -0.46, 1, 10, 2.56, 2.61, 13.8, 0.0], ["Rh", 1.42, 1, 11, 2.56, 2.66, 13.9, -0.03], ["Rh", -1.26, 1, 11, 2.53, 2.65, 13.7, -0.02], ["Rh", 1.75, 1, 12, 2.57, 2.71, 14.0, -0.02], ["Rh", -1.68, 1, 12, 2.61, 2.72, 14.1, -0.01], ["Rh", -2.06, 1, 11, 2.57, 2.7, 14.8, 0.01], ["Rh", 2.14, 1, 11, 2.54, 2.7, 14.7, 0.01], ["Rh", -1.6, 1, 12, 2.55, 2.7, 13.9, -0.02], ["Rh", 0.54, 1, 12, 2.67, 2.8, 15.5, 0.01], ["Rh", -0.51, 1, 12, 2.65, 2.76, 15.0, 0.02], ["Rh", 0.63, 1, 12, 2.64, 2.71, 14.0, 0.01], ["Rh", "bulk", null, 12, 2.69, 2.69, 13.7, 0.0]]}, "r²SCAN_other_forms": [{"repeat_in_coincidence_cells": 1, "boundary_energy_J_m2": 1.234, "excess_volume_A3_per_A2": 0.21}, {"repeat_in_coincidence_cells": 1, "boundary_energy_J_m2": 1.258, "excess_volume_A3_per_A2": 0.23}], "r²SCAN_structure": {"about": "The relaxed bicrystal, in Cartesian Å. One boundary lies at z = 11.65, and the other at about 0.", "cell": [[2.687, 0.0, 0.0], [1.344, 13.37, 0.0], [0.0, 0.0, 23.301]], "atoms": ["Rh 2.69 12.43 0.54", "Rh 1.34 3.65 0.58", "Rh 2.69 1.38 0.63", "Rh 1.34 10.29 1.42", "Rh 2.69 7.86 1.75", "Rh 1.34 5.65 2.14", "Rh 2.69 3.34 2.73", "Rh 1.34 1.04 2.94", "Rh 1.34 12.16 3.17", "Rh 2.69 9.86 3.65", "Rh 1.34 7.57 4.07", "Rh 2.69 5.28 4.47", "Rh 1.34 2.92 4.96", "Rh 2.69 0.66 5.27", "Rh 2.69 11.77 5.51", "Rh 1.34 9.47 5.93", "Rh 2.69 7.15 6.36", "Rh 1.34 4.86 6.72", "Rh 2.69 2.55 7.24", "Rh 1.34 0.27 7.59", "Rh 1.34 11.36 7.79", "Rh 2.69 9.07 8.18", "Rh 1.34 6.74 8.67", "Rh 2.69 4.47 9.00", "Rh 1.34 2.18 9.59", "Rh 1.34 13.35 9.97", "Rh 2.69 11.05 10.05", "Rh 1.34 8.63 10.39", "Rh 2.69 6.47 11.14", "Rh 1.34 4.18 11.19", "Rh 1.34 0.94 12.19", "Rh 2.69 9.72 12.23", "Rh 1.34 11.99 12.28", "Rh 2.69 3.08 13.07", "Rh 1.34 5.51 13.40", "Rh 2.69 7.72 13.79", "Rh 1.34 10.03 14.38", "Rh 2.69 12.33 14.59", "Rh 2.69 1.21 14.82", "Rh 1.34 3.51 15.31", "Rh 2.69 5.80 15.72", "Rh 1.34 8.09 16.12", "Rh 2.69 10.45 16.61", "Rh 1.34 12.71 16.92", "Rh 1.34 1.60 17.16", "Rh 2.69 3.90 17.58", "Rh 1.34 6.22 18.01", "Rh 2.69 8.51 18.37", "Rh 1.34 10.82 18.89", "Rh 2.69 13.10 19.24", "Rh 2.69 2.01 19.45", "Rh 1.34 4.30 19.83", "Rh 2.69 6.63 20.32", "Rh 1.34 8.90 20.65", "Rh 2.69 11.19 21.24", "Rh 2.69 0.02 21.62", "Rh 1.34 2.32 21.70", "Rh 2.69 4.74 22.04", "Rh 1.34 6.90 22.79", "Rh 2.69 9.19 22.84"]}, "notes_on_the_results": {"doubts": ["In r²SCAN the cleaved cell is spin-polarised."]}, "run_times": ["search for the boundary's low forms, on the learned potential NEP89 (in LAMMPS) and the learned potential PET-MAD, 4 runs: 712 to 1,032 s each on 16 vCPUs (AMD EPYC).", "r²SCAN relaxation of the bulk, in our DFT code (1 atoms): 15 s on 16 vCPUs (AMD EPYC).", "r²SCAN relaxation of one form of the boundary, with single points of it and of the perfect crystal, in our DFT code, 5 runs (60 to 66 atoms): 171 to 284 s each on 16 vCPUs (AMD EPYC).", "r²SCAN single points of the bicrystal and the perfect crystal, in our DFT code, 3 runs (60 to 64 atoms): 963 to 1,682 s each on 16 vCPUs (AMD EPYC).", "search for the weakest cut, on the learned potential PET-MAD (60 atoms): 67 s on 16 vCPUs (AMD EPYC).", "r²SCAN relaxation and single point of the cleaved cell, in our DFT code, 2 runs (60 atoms): 3,720 to 4,567 s each on 16 vCPUs (AMD EPYC).", "PBEsol relaxation of the bulk, in our DFT code (1 atoms): 12 s on 16 vCPUs (AMD EPYC).", "PBEsol single points of the bicrystal and the perfect crystal, in our DFT code (60 atoms): 474 s on 16 vCPUs (AMD EPYC).", "PBEsol single point of the cleaved cell, in our DFT code (60 atoms): 547 s on 16 vCPUs (AMD EPYC).", "RPBE relaxation of the bulk, in our DFT code (1 atoms): 13 s on 16 vCPUs (AMD EPYC).", "RPBE single points of the bicrystal and the perfect crystal, in our DFT code (60 atoms): 491 s on 16 vCPUs (AMD EPYC).", "RPBE single point of the cleaved cell, in our DFT code (60 atoms): 468 s on 16 vCPUs (AMD EPYC)."]}